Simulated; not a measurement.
{"formula": "K2Sn2O3", "space_group": "I2_13", "property": "surface energy and band edges", "of": {"face": "(1 1 0)", "terminations": ["half a plane of K2Sn2, with O at 1.35 Å beneath it as cut", "half a plane of K2Sn2, with O at 0.15 Å beneath it as cut"]}, "method": {"name": "r²SCAN on a slab, with HSE06 for the band edges that are marked so", "program": "dft", "known_error": "In our tests on ten faces, ionisation energies were on average 0.4 eV off in HSE06 and 0.8 in r²SCAN, and up to 1.1 and 1.7 too low (MgO), and seven faces' affinities 0.3 and 0.4 eV off on average, and up to 0.9 and 1.2; the surface energy is untested."}, "notes": ["The band edges are the crystal's own, and leave out the face's states in the gap, which either side may hold.", "The cut leaves half of one plane on each side, and a face that ends in a whole plane can have very different values.", "The cut breaks 16.2 K–O (2.87 to 2.95 Å) and 4.0 Sn–O (2.06 Å) bonds per nm², for the two new faces together.", "The slab's two sides differ, so its energy and stress are their means, and any pair of numbers is in the order of the terminations.", "The slab is bare and stoichiometric. A learned potential (PET-OMat) chose its cut and starting positions, from which r²SCAN relaxed it, with its middle held. A reconstruction may have been missed.", "The values leave out spin–orbit coupling.", "The remaining notes are on the crystal's structure and ground state.", "The gap in r²SCAN is typically 20 to 30% too narrow, by our tests."], "caution": "Some of these results are doubtful; see the notes after them.", "values": {"mean_surface_energy_J_per_m2": 0.66, "ionisation_energy_eV": [1.97, 3.18], "electron_affinity_eV": [0.47, 1.68], "ionisation_energy_hse06_eV": [2.07, 3.33], "electron_affinity_hse06_eV": [0.21, 1.48], "empty_surface_states_below_conduction_bottom_eV": 1.32, "mean_tensile_surface_stress_averaged_over_directions_N_per_m": 0.2, "outer_atoms_move_out_from_slab_middle_A": [{"K": -0.13, "Sn": 0.02}, {"Sn": -0.38, "K": -0.14}]}, "structure": {"cell": {"a": 8.362}, "sites": [["K", "8a", 0.0093, 0.0093, 0.0093], ["Sn", "8a", 0.2449, 0.2449, 0.2449], ["O", "12b", 0.2668, 0, 0.25]], "relaxed_in": "r²SCAN", "starting_structure": "a calculated one from the Materials Project", "slab": {"atoms": 42, "thickness_A": 17.7, "surface_cell": {"a": 7.24, "b": 7.24, "gamma": 109.5}}}, "ground_state": {"method": "r²SCAN", "program": "dft", "energy_above_hull_meV_per_atom": 0, "magnetic_order": "none"}, "notes_on_the_results": {"notes": ["Relaxing moves Sn atoms by up to 2.5 Å, so the values are of a face that has rearranged, and may no longer end as it was cut.", "Another cut of this face gives 0.54 J/m², as the mean of its two sides."]}, "run_times": {"this_property": ["The learned potential PET-OMat, first guess at the structure, which DFT may not use (14 atoms): 7 s on 4 vCPUs (AMD EPYC).", "The learned potential PET-OMat, screening and relaxations of candidate slabs, 3 runs (at most 128 atoms): from 79 s (1 face) to 9.6 min (9 faces) on 16 vCPUs (AMD EPYC), summing to 14 min.", "r²SCAN single point, 24 runs: from 8 s (28 atoms, 9 k-points, cell with vacuum) to 7.5 min (70 atoms, 40 k-points, cell with vacuum) on 16 vCPUs, summing to 44 min.", "r²SCAN single point, 9 runs: from 18 s (14 atoms, 54 k-points) to 1.8 min (14 atoms, 120 k-points) on 4 vCPUs (Intel Xeon), summing to 7.6 min.", "r²SCAN relaxation in a fixed cell, 10 runs (cell with vacuum): from 27 s (42 atoms, 4 k-points, 6 steps) to 4.2 min (84 atoms, 8 k-points, 6 steps) on 16 vCPUs (Intel Xeon), summing to 16 min.", "r²SCAN single point with band energies, 5 runs (cell with vacuum): from 60 s (42 atoms, 16 k-points, bands at 20 k-points) to 7.1 min (84 atoms, 12 k-points, bands at 17 k-points) on 16 vCPUs (Intel Xeon), summing to 18 min.", "r²SCAN single point with band energies, 2 runs (14 atoms, bands at 1 k-point): 14 s (3×3×3 k-mesh) and 17 s (32 k-points) on 4 vCPUs (Intel Xeon).", "HSE06 single point with band energies (14 atoms, 32 k-points, bands at 1 k-point): 31 s on 16 vCPUs (AMD EPYC).", "HSE06 single point, 5 runs (cell with vacuum): from 82 s (42 atoms, 4 k-points) to 8.7 min (56 atoms, 6 k-points) on 16 vCPUs (Intel Xeon), summing to 17 min.", "Together these used 30 vCPU-hours.", "These runs were for 6 cuts of its faces together."]}}